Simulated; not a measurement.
{"film": "amorphous In–Ga–Zn oxide (In:Ga:Zn = 1:2:1)", "defect": "an oxygen vacancy", "method": "Plane-wave PAW DFT in VASP 6.6.1, with the potentials In_d, Ga_d_GW, Zn, O and H, at 450 eV, in a periodic amorphous cell of about 72 metal atoms, made self-consistent at the one k-point (¼, ¼, ¼). Each run begins with a rough one in PBEsol, which in a charged cell gives a BRMIX warning, as it starts from neutral atoms. Every run is a single point at a structure that r²SCAN relaxed in our DFT code, in a cell that a learned potential had quenched. A defect's structure is a minimum from a search about one site. It needn't be the lowest there, nor its charge the stable one. The cell has one defect for about 100 O, and a uniform background cancels any charge. Its O are matched to the perfect film's by the least movement, which also names any vacant site, and a distance from the defect is from the nearest of that site and its H. r²SCAN and LAK are meta-GGAs, and HSE06 is a screened hybrid. A shift is a core electron's binding energy, as XPS sees it, less its element's mean in the perfect cell. An initial-state shift has no hole, and is that of the depth of r²SCAN's 1s level, for the metals too. A shift with the hole comes from the cost in total energy of taking an electron from one atom's O 1s, In 3d, Ga 2p or Zn 2p shell and out of the cell, while the valence electrons relax, without spin, and the atoms and the other core electrons are held. That cost less the 1s level's depth is set against its mean over eight O, or two atoms of that metal, drawn at random from the perfect cell, and the difference is added to the initial-state shift. A defect's cell is aligned with the perfect one on the levels of the half of the atoms that lie furthest from the defect. The atoms described are any hydroxyl's O, the nearest metal to any H on metal and, where electrons are trapped, the nearby metal or pair of metals whose spheres gain most s electrons in r²SCAN. Beside an H, those must also match the metals that hold the electrons in our DFT code. If that leaves no O or no metal, the most changed one is added, which is that within 4 Å whose 1s level the defect moves most, up or down. In, Ga and Zn count as bonded to O within 2.65, 2.35 and 2.5 Å, and to H within 2.45, 2.2 and 2.25, and H to O within 1.3.", "film's_making": "The film is modelled by 8 cubic, periodic and stoichiometric cells of 171 atoms, with no surface and no hydrogen of their own. A learned potential cooled each from a melt, at 10 K/ps from 1,900 to 700 K, at no pressure. r²SCAN relaxed the cells to zero pressure, though a cube keeps a shear stress of about 1 GPa, and aged them: it put a vacancy (neutral, and +2) or a proton at each O, or a hydride beside each metal atom, relaxed, undid that and relaxed again, and kept any form that was over 0.04 eV lower with no O–O or metal–metal bond. A wider search can still find lower ones. A sputtered or ALD film isn't made so, and its structure may differ.", "known_errors": "An initial-state shift can have the wrong sign beside a defect: in our first 450 or so defects, r²SCAN's hole added 0.4 to 1.0 eV at a hydroxyl, and took 0.3 to 1.0 eV from a metal with trapped electrons, 0.2 ± 0.1 from a hydride's metal and 0.1 ± 0.2 from an O beside a vacancy. Beside a charged defect that was alone, with no free carriers, the shifts would be roughly 0.2 eV higher for each positive charge and lower for each negative one, which can be 100% of them, and that isn't added. The few drawn atoms leave the zero of the shifts with a hole unsure by about 0.04 eV, or 8% of a shift of 0.5 eV. In five defects' cells, a cutoff of 600 eV or four k-points moved r²SCAN's shifts by at most 0.01 eV, or 2% of their mean size. Between gases, such shifts were within about 5% of those of PySCF with all electrons, though each metal had only two or three gases. No larger cell was tried, and no second code has repeated a film.", "lab_check": "Against hydroxyls' measured O 1s shifts in eight crystalline hydroxides and oxyhydroxides, r²SCAN's were 14% (0.16 eV) off on average, mostly too small, which passes our bar of 25%. LAK's and HSE06's were 12% off. In amorphous InGaZnO₄, ZnGa₂O₄ and ZnAl₂O₄, seven separations of O 1s from a metal's line, less the same in that metal's own oxide, were 92% (0.23 eV) off in r²SCAN, which misses that bar, though the sources themselves scatter by 0.1 to 0.3 eV. The shifts of metal–metal bonds in GaSe and InSe had the right sign and were 33% too small, but are too few for a test. No shift at a vacancy or a hydride was checked.", "series": "XPS shifts: oxygen vacancies in amorphous In–Ga–Zn oxide (In:Ga:Zn = 1:2:1)", "cell": {"name": "cell 1, site 118", "atoms_with_no_defect": "In18 Ga36 Zn18 O99", "side_Å": 12.86, "film's_density_g/cm³": 5.66}, "charge": "0", "metals_about_the_vacant_site_in_the_perfect_film": "InGa2Zn", "atoms_within_4_Å_of_the_defect_or_described_below,_by_their_numbers_in_this_cell,_xyz_in_Å": "the vacant site: 0.00 0.00 0.00; In 10: -0.76 0.75 -0.96; Ga 32: 1.10 -1.15 -0.75; Zn 70: 1.25 0.67 2.01; Ga 35: -1.89 -0.73 1.46; O 159: -0.42 -0.29 2.50; O 144: -2.61 0.38 0.13; O 86: 1.40 -2.40 0.60; O 87: -1.13 2.69 -0.17; O 154: -1.57 -2.43 0.86; O 161: 0.44 1.48 -2.60; O 136: 1.67 2.52 -0.05; O 88: 0.56 -1.93 -2.41; O 96: 2.86 -0.75 -1.26; O 134: -1.68 -0.69 -2.72; O 122: 0.64 2.43 2.38; Ga 29: 0.25 3.40 0.79; Ga 19: -0.03 -3.40 1.27; O 145: 2.97 -0.04 2.10; Ga 18: 1.73 2.74 -1.85; Ga 26: -1.33 -2.70 -2.30; Zn 65: -2.90 2.43 0.54; In 7: 0.24 -0.35 -3.83; Zn 67: 3.08 -1.89 1.51", "atoms": [{"line": "O 1s of atom 159", "is": "the most changed O within 4 Å", "neighbours_(and_how_many_O_each_metal_has)": "Ga at 1.85 Å (4 O), Ga at 1.87 Å (4 O), Zn at 1.99 Å (3 O)", "from_the_defect_Å": 2.55, "in_the_perfect_film": "Ga at 1.84 Å (5 O), Ga at 1.85 Å (4 O), Zn at 2.16 Å (5 O), Zn at 2.44 Å (5 O)", "moved_from_there_Å": 0.28, "initial-state_shift_in_r²SCAN_eV": 0.39, "of_which_the_change_from_the_perfect_film_eV": 0.53, "shift_with_the_hole_eV": {"r²SCAN": 0.39, "LAK": 0.39, "HSE06": 0.39}}, {"line": "In 3d of atom 10", "is": "a metal with a share of the trapped electrons", "neighbours": "O at 2.12, 2.16, 2.18 and 2.46 Å; nearest metal Ga at 2.67 Å", "from_the_defect_Å": 1.44, "in_the_perfect_film": "O at 2.11, 2.12, 2.13, 2.24, 2.26 and 2.27 Å; nearest metal Zn at 2.93 Å", "moved_from_there_Å": 0.81, "s_electrons_gained_in_r²SCAN": 0.14, "initial-state_shift_in_r²SCAN_eV": 0.37, "of_which_the_change_from_the_perfect_film_eV": 0.55, "shift_with_the_hole_eV": {"r²SCAN": -0.1, "LAK": -0.09, "HSE06": -0.12}}, {"line": "Ga 2p of atom 32", "is": "a metal with a share of the trapped electrons", "neighbours": "O at 1.87, 1.87 and 1.91 Å; nearest metal In at 2.67 Å", "from_the_defect_Å": 1.76, "in_the_perfect_film": "O at 1.84, 1.85, 1.85 and 1.85 Å; nearest metal Zn at 3.05 Å", "moved_from_there_Å": 0.13, "s_electrons_gained_in_r²SCAN": 0.08, "initial-state_shift_in_r²SCAN_eV": 0.12, "of_which_the_change_from_the_perfect_film_eV": 0.21, "shift_with_the_hole_eV": {"r²SCAN": -0.41, "LAK": -0.45, "HSE06": -0.43}}], "other_atoms_within_4_Å": {"columns": "the atom (and its neighbours), its distance from the defect in Å, its initial-state shift in r²SCAN, and the change in that from the perfect film, in eV", "rows": ["Zn 70 (3 O, was 5 O) 2.46 0.73 0.85", "Ga 35 (4 O, was 5 O) 2.49 0.05 0.25", "O 144 (InGaZn2) 2.64 0.44 0.33", "O 86 (Ga2Zn) 2.84 0.16 0.06", "O 87 (InGaZn) 2.92 -0.25 0.20", "O 154 (Ga2Zn) 3.02 0.20 0.13", "O 161 (In3Ga) 3.02 0.13 -0.04", "O 136 (Ga2Zn, was Ga2Zn2) 3.03 -0.05 -0.06", "O 88 (InGa2Zn) 3.14 -0.02 -0.17", "O 96 (Ga3) 3.21 0.01 -0.11", "O 134 (In2Ga2) 3.27 0.42 0.24", "O 122 (GaZn3) 3.46 0.07 0.34", "Ga 29 (4 O) 3.50 -0.30 0.01", "Ga 19 (4 O) 3.63 0.01 0.19", "O 145 (GaZn2) 3.64 0.13 0.25", "Ga 18 (4 O) 3.73 -0.06 0.05", "Ga 26 (5 O) 3.79 0.02 0.05", "Zn 65 (4 O) 3.82 0.26 0.10", "In 7 (6 O) 3.85 -0.47 0.15", "Zn 67 (4 O) 3.92 0.03 -0.01"]}, "initial-state_shifts_in_r²SCAN_of_the_cell's_98_O": {"mean_change_from_the_perfect_film_of_the_12_within_4_Å_eV": 0.14, "greatest_eV": {"here": 1.06, "at_the_same_sites_in_the_perfect_film": 0.75}, "number_over_+0.8_eV": {"here": 1, "at_the_same_sites_in_the_perfect_film": 0}}, "mean_seconds_for_one_hole_on_16_vCPUs,_with_the_last_two_starting_from_r²SCAN's_orbitals": {"the start in PBEsol": 283, "r²SCAN": 367, "LAK": 481, "HSE06": 2658}, "run_times": ["r²SCAN ground state, with core levels and field gradients, in VASP, 2 runs (170 to 171 atoms): 694 to 796 s each on 16 vCPUs (AMD EPYC).", "single points with a core hole in r²SCAN, then LAK, then HSE06, in VASP, 3 runs (170 atoms): 3,440 to 3,975 s each on 16 vCPUs (AMD EPYC, Intel Xeon).", "LAK ground state, with core levels and field gradients, in VASP (170 atoms): 792 s on 16 vCPUs (AMD EPYC).", "HSE06 ground state, with core levels and field gradients, in VASP (170 atoms): 4,846 s on 16 vCPUs (AMD EPYC)."]}